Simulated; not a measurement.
{"formula": "CsDyCdSe3", "space_group": "Cmcm", "property": "relaxed structure and ground state", "method": {"name": "PBEsol", "program": "VASP 6.6.1", "in_general": "The crystal is relaxed with density functional theory in VASP, a plane-wave PAW code, using PBEsol, a GGA functional, with spin. DFT starts from a learned potential's guess (PET-MAD or PET-OMat) where that lies near the starting structure, and from the starting structure too where the guess goes far. A few collinear magnetic orders are tried wherever a moment survives, and the relaxation keeps the starting symmetry unless such an order lowers it. All this is at 0 K, for perfectly ordered crystals, without zero-point energy, spin–orbit coupling, a Hubbard U or long-range dispersion forces. VASP gives the energies, forces and stresses, and our own optimiser moves the atoms and the cell, with the stress corrected for the finite cutoff.", "caveats": ["Holding 4f in the core can leave false steps in formation energy against La and Lu, which keep it in the valence. We haven't measured them in PBEsol. A frozen 4f shell overstates the lanthanides' contraction. In our r²SCAN tests against measured cells, insulators' volumes were typically 2% too large with Pr or Nd and 1 to 2% too small with Dy to Tm, against 0.5% too large with Y, La or Lu.", "Our PAW files hold the 4f electrons of Dy in the core, as those of a trivalent ion, so its 4f moments and levels are left out unless a method treats that shell by name."]}, "notes": ["Dy is calculated as trivalent, with its 4f electrons held in the core, so their moment and levels are left out.", "Holding 4f in the core can leave false steps in formation energy against La and Lu, which keep it in the valence. We haven't measured them in PBEsol. A frozen 4f shell overstates the lanthanides' contraction. In our r²SCAN tests against measured cells, insulators' volumes were typically 2% too large with Pr or Nd and 1 to 2% too small with Dy to Tm, against 0.5% too large with Y, La or Lu."], "values": {"volume_Å3_per_atom": 30.51, "density_g_per_cm3": 5.85, "formation_energy_eV_per_atom": -1.364, "band_gap_eV": 2.06, "least_direct_gap_eV": 2.06, "magnetic_order_without_4f_moments": "none"}, "structure": {"cell": {"a": 4.216, "b": 15.855, "c": 10.955}, "sites": [["Cs", "4c", 0, 0.2549, 0.25], ["Dy", "4a", 0, 0, 0], ["Cd", "4c", 0, 0.5396, 0.25], ["Se", "4c", 0, 0.9377, 0.25], ["Se", "8f", 0, 0.3802, 0.5447]], "relaxed_in": "PBEsol", "starting_structure": "a measured one from the Crystallography Open Database", "before_relaxation": {"space_group": "Cmcm", "cell": {"a": 4.242, "b": 15.827, "c": 11.083}, "sites": [["Cs", "4c", 0, 0.2574, 0.25], ["Dy", "4a", 0, 0, 0], ["Cd", "4c", 0, 0.5417, 0.25], ["Se", "4c", 0, 0.9402, 0.25], ["Se", "8f", 0, 0.3798, 0.5453]]}}, "measured": ["Measured at 153 K: a = 4.242 Å, b = 15.827 Å and c = 11.083 Å (Mitchell et al., Inorganic Chemistry, 2003; COD 4313794). The relaxed volume is 1.6% smaller. In the measured cell, the relaxed fractional coordinates put every atom within 0.04 Å of its measured place."], "notes_on_the_results": {"notes": ["Relaxed CsDyCdSe₃: space group Cmcm, 12 atoms in the primitive cell, 30.51 Å³ per atom, 5.85 g/cm³", "Neighbours: Cs has 8 Se (2 at 3.58, 4 at 3.75 and 2 at 3.79 Å). Dy has 6 Se (4 at 2.88 and 2 at 2.91 Å) [DySe₆ octahedron, angles 86 to 94°]. Cd has 4 Se (2 at 2.58 and 2 at 2.66 Å) [CdSe₄ tetrahedron, angles 105 to 121°]. Se1 has 2 Cd at 2.66 Å, 2 Dy at 2.91 Å and 2 Cs at 3.58 Å. Se2 has 1 Cd at 2.58 Å, 2 Dy at 2.88 Å and 3 Cs (2 at 3.75 and 1 at 3.79 Å). The shortest Dy–Cd distance is 3.51 Å.", "Formation energy: −1.364 eV per atom, from bcc Cs (space group Im-3m), hcp Dy (space group P6_3/mmc), hcp Cd (space group P6_3/mmc) and trigonal Se (space group P3_121).", "Magnetism: no moments survive from a start with parallel spins. Dy's 4f moment is left out, since its 4f electrons are held in the core.", "Band gap (PBEsol): 2.06 eV, direct, at Γ."]}, "run_times": {"this_calculation": ["VASP, PBEsol single point, 2 runs (12 atoms): 57 s (81 k-points) and 58 s (20 k-points, spin-polarised, light settings) on 16 vCPUs.", "The learned potential PET-OMat, finite-difference Hessian to precondition DFT's relaxation (12 atoms): 10 s on 4 vCPUs (Intel Xeon).", "VASP, PBEsol relaxation (12 atoms, 20 k-points, 4 steps): 1.8 min on 16 vCPUs (Intel Xeon).", "VASP, PBEsol single point with band energies (12 atoms, 48 k-points, bands at 53 k-points): 84 s on 16 vCPUs (Intel Xeon).", "Together these used 83 vCPU-minutes."]}}